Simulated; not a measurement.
{"formula": "GaTiSbO6", "space_group": "P4_2nm", "property": "band gap under pressure", "method": {"name": "r²SCAN, from cells of slightly less and more volume with the shape and atoms relaxed, at 0 K", "program": "dft", "known_error": "In our tests of r²SCAN on nine mostly stiff crystals without moments, the gap's dE/d ln V was on average 1.0 eV from the measured one and its dE/dP 7 meV per GPa, though a soft crystal's error per GPa can be many times that."}, "notes": ["The slopes leave out spin–orbit coupling, which can change them.", "The remaining notes are on the crystal's structure and ground state.", "The gap in r²SCAN is typically 20 to 30% too narrow, by our tests."], "values": {"gap_slope_with_pressure_meV_per_GPa": 9.0, "gap_slope_with_log_volume_eV": -1.96, "least_direct_gap_slope_with_log_volume_eV": -1.96, "hydrostatic_bulk_modulus_GPa": 218}, "structure": {"cell": {"a": 4.601, "c": 9.058}, "sites": [["Ga", "2a", 0, 0, 0], ["Ti", "2a", 0, 0, 0.3315], ["Sb", "2a", 0, 0, 0.6673], ["O", "4c", 0.1945, 0.1945, 0.1687], ["O", "4c", 0.1947, 0.1947, 0.4989], ["O", "4c", 0.197, 0.197, 0.8333]], "relaxed_in": "r²SCAN", "starting_structure": "a calculated one from the Alexandria database"}, "ground_state": {"method": "r²SCAN", "program": "dft", "energy_above_hull_meV_per_atom": 12, "band_gap_eV": 2.12, "band_gap_with_spin_orbit_eV": 2.12, "magnetic_order": "none"}, "notes_on_the_results": {"notes": ["With 2% less and more volume (steps of 0.02 in ln V), and the shape and atoms relaxed, the pressure changes by +4.59 and −4.13 GPa, which is a bulk modulus of 218 GPa. Each 1% of volume changes a by 0.40% and c by 0.19%.", "The r²SCAN gap changes by +41 meV when squeezed and by −38 meV when stretched, so dE/d ln V is −1.96 eV and dE/dP is 9.0 meV per GPa.", "The gap stays direct, so the least direct gap has nearly the same slope."]}, "run_times": {"this_property": ["r²SCAN relaxation in a fixed cell, 5 runs (18 atoms, 192 k-points): from 10 s (1 step) to 20 s (5 steps) on 16 vCPUs (AMD EPYC), summing to 78 s.", "r²SCAN single point with band energies, 3 runs (18 atoms, 75 k-points, bands at 30 k-points): 14 to 18 s each on 4 vCPUs (AMD EPYC), summing to 48 s.", "Together these used 24 vCPU-minutes."]}}